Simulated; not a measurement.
{"formula": "Zr4CoP", "space_group": "P4/mcc", "property": "optical response and colour of a metal", "method": {"name": "r²SCAN", "program": "dft", "known_error": "In our tests on 21 metals, its reflectance near 633 nm missed the measured one by 4 percentage points in the median, but by 19 to 28 in copper, TiN and AuAl₂, and in an earlier test by 38 in VN."}, "notes": ["The spectrum is that of independent particles, without local fields or spin–orbit coupling. The free electrons' damping isn't calculated, but taken as 0.1 eV. The transitions between bands are smeared by 0.1 eV, and their lifetimes, which would smooth peaks and dips, are left out.", "A reflectance is a flat surface's at normal incidence, and the colour is that of its mirror reflection in daylight. They and ε are means over polarisations. The film is free-standing and has that mean ε, and the sunlight is AM1.5G. The sphere is far smaller than the wavelength, and a value for a range is a mean over photon energy.", "These are the figures of the magnetic order that is given, and can change much with that order. The plasma energy and colour can be far off if the moments are false.", "The lowest plasmon is taken as the first energy at which ε₁ rises through zero with an ε₂ under 2, or under 5 if that zero is sharp. The strongest peak of energy loss can lie far higher. Over 8 eV ε₁ often grazes zero, so the plasmon can be many eV wide, and another zero could have counted. Its energy hasn't been tested against measurement.", "The remaining notes are on the crystal's structure and ground state.", "r²SCAN puts the magnetic metals Cr, Fe and Co too low in energy beside many of their compounds, so one that has been made can seem unstable, most of all where that element is among its competing phases."], "caution": "The crystal's structure or ground state is in some doubt; see the notes after the results.", "values": {"unscreened_plasma_energy_of_free_electrons_eV": 2.74, "least_unscreened_plasma_energy_over_polarisations_eV": 2.32, "polarisation_of_plasmon_and_onset": "along c", "lowest_plasmon_eV": 17.63, "interband_onset_eV": null, "reflectance_percent": {"450 nm": 52, "550 nm": 55, "633 nm": 55, "650 nm": 56}, "permittivity_at_633_nm": {"ε1": -0.41, "ε2": 21}, "interband_ε2": {"0.5 eV": 95, "0.75 eV": 57, "1 eV": 45, "1.25 eV": 36, "1.5 eV": 28, "2 eV": 21, "3 eV": 16, "5 eV": 9.5}, "plasmonic_quality_−ε1/ε2_at_633_nm": 0.02, "colour_CIELAB": {"L*": 79, "a*": 0, "b*": 3, "C*": 3}, "sunlight_absorbed_by_an_opaque_piece_percent": 40, "daylight_through_a_10_nm_film_percent": 22, "width_of_hyperbolic_range_eV": 0.0, "absorption_of_a_small_sphere_in_water_um2_per_um3": {"400 to 700 nm": 14, "700 to 1350 nm": 4.7}, "mean_interband_ε2_from_800_to_2500_nm": 48}, "structure": {"cell": {"a": 6.387, "c": 5.46}, "sites": [["Zr", "8m", 0.1592, 0.3307, 0], ["Co", "2a", 0, 0, 0.25], ["P", "2c", 0.5, 0.5, 0.25]], "relaxed_in": "r²SCAN", "starting_structure": "a calculated one from the Materials Project"}, "ground_state": {"method": "r²SCAN", "program": "dft", "energy_above_hull_meV_per_atom": 117, "magnetic_order": "ferrimagnetic", "kind_of_order_is_decided_in_this_method": false}, "notes_on_the_results": {"notes": ["The free electrons' plasma energy is 2.74 eV (2.3 across c and 3.4 along c). The plasmon is given for light polarised along c, where the crystal conducts best. With the transitions between bands, the lowest plasmon lies at 17.63 eV, where that polarisation's ε₁ rises through zero and ε₂, with the free electrons' part, is 0.40.", "For light polarised along c, the ε₂ of the transitions between bands is already over 1 at 0.3 eV, the lowest energy that is looked at, so no onset is given. A clear window, in which it stays under 1 just above the plasmon, is looked for only where the plasmon lies under 5 eV.", "At 633 nm, by axis, ε is 2.0 + 20i across c and −5.3 + 24i along c. Depending on the polarisation, it reflects 52% across c and 61% along c, a contrast of 9 points.", "The absorption of a small sphere of it in water has no strong, clear peak between 0.5 and 5 eV, but rises to 56 μm² per μm³ by 5 eV. The sphere's plasmon needs ε₁ near −3.5 and a small ε₂.", "From 1.64 eV to 2.80 eV, ε₁ is negative for one polarisation and positive for another, and that is the widest of several such stretches. But to count as hyperbolic it has to be larger in size than ε₂ in both, and no such range is 0.05 eV wide. Within that stretch it comes nearest at 2.04 eV, where ε is 2.8 + 20i across c and −5.8 + 24i along c.", "The remaining notes are on the crystal's structure and ground state.", "The magnetic order is undecided, since the lowest states are too close to rank with confidence. DFT often gives a metal weak moments that the real one lacks, so this one's may not be real."]}, "run_times": {"this_property": ["r²SCAN single point with independent-particle optics (12 atoms, 384 k-points, 115 empty bands, spin-polarised): 38 min on 16 vCPUs (AMD EPYC)."]}}